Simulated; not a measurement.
{"formula": "Y3RhSe2", "space_group": "Immm", "property": "band gap", "method": {"name": "HSE06, without phonons or spin–orbit coupling", "program": "dft", "known_error": "In our tests HSE06 left no gap in two magnets that are measured to have one of about 1 eV or more."}, "notes": ["The calculation keeps the crystal's symmetry, so it could miss a gap that needs orbitals or charges to order, or atoms to pair."], "caution": "The crystal's structure or ground state is in some doubt; see the notes after the results.", "values": {"band_gap_eV": 0.0, "sizes_of_the_largest_moments_within_atomic_spheres_μB": {"Y": 0.16}}, "structure": {"cell": {"a": 3.967, "b": 5.831, "c": 12.571}, "sites": [["Y", "2a", 0, 0, 0], ["Y", "4i", 0, 0, 0.3511], ["Rh", "2d", 0.5, 0, 0.5], ["Se", "4j", 0.5, 0, 0.1731]], "relaxed_in": "r²SCAN", "starting_structure": "a calculated one from the Alexandria database"}, "ground_state": {"method": "r²SCAN", "program": "dft", "energy_above_hull_meV_per_atom": 59, "band_gap_eV": 0.0, "magnetic_order": "antiferromagnetic"}, "notes_on_the_results": {"notes": ["The remaining notes are on the crystal's structure and ground state.", "Only some starts reach its moments, and DFT often gives such a metal moments that the real one lacks, so this one's may not be real."]}, "run_times": {"this_property": ["HSE06 single point with band energies (12 atoms, 64 k-points, bands at 4 k-points, spin-polarised): 86 s on 16 vCPUs (AMD EPYC).", "PBEsol+U single point (12 atoms, 8 k-points, spin-polarised): 7 s on 4 vCPUs (AMD EPYC).", "HSE06 single point (12 atoms, 64 k-points, spin-polarised): 99 s on 16 vCPUs (AMD EPYC).", "Together these used 50 vCPU-minutes."]}}